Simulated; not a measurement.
{"formula": "C16H10F10KNO", "space_group": "P-1", "property": "band gap", "method": {"name": "HSE06, without phonons or spin–orbit coupling, but for the values that name the coupling", "program": "dft", "known_error": "In our tests on 150 semiconductors to which it gave 1 to 4 eV, HSE06 missed the measured gap by 0.3 eV on average, and was up to about 1 eV too narrow in ionic ones."}, "notes": ["Coordinates of k are in the reciprocal axes of the conventional cell."], "values": {"band_gap_eV": 3.57, "gap_type": "indirect", "valence_top_at": "zone-boundary point k = (0, 0, 0.5)", "conduction_bottom_at": "Γ", "least_direct_gap_eV": 3.6, "least_direct_gap_at": "Γ", "band_gap_with_spin_orbit_eV": 3.57}, "structure": {"cell": {"a": 8.272, "b": 10.276, "c": 10.98, "alpha": 76.6, "beta": 70.51, "gamma": 75.33}, "sites": [["K", "2i", 0.1484, 0.1207, 0.4779], ["C", "2i", 0.0091, 0.8689, 0.9033], ["C", "2i", 0.04, 0.8904, 0.7694], ["C", "2i", 0.0616, 0.4421, 0.3293], ["C", "2i", 0.1144, 0.7633, 0.9622], ["C", "2i", 0.173, 0.8095, 0.684], ["C", "2i", 0.179, 0.3895, 0.2056], ["C", "2i", 0.247, 0.6802, 0.883], ["C", "2i", 0.2744, 0.7022, 0.7489], ["C", "2i", 0.3048, 0.7339, 0.3595], ["C", "2i", 0.3231, 0.7849, 0.4615], ["C", "2i", 0.3635, 0.2495, 0.6559], ["C", "2i", 0.3875, 0.3019, 0.7527], ["C", "2i", 0.3822, 0.1987, 0.1258], ["C", "2i", 0.4434, 0.6913, 0.2556], ["C", "2i", 0.4846, 0.0618, 0.1688], ["C", "2i", 0.4959, 0.7924, 0.4469], ["O", "2i", 0.2635, 0.2523, 0.2385], ["N", "2i", 0.1781, 0.8341, 0.5556], ["H", "2i", 0.043, 0.6156, 0.6206], ["H", "2i", 0.0026, 0.5485, 0.3053], ["H", "2i", 0.1037, 0.3924, 0.1388], ["H", "2i", 0.1368, 0.4374, 0.3961], ["H", "2i", 0.2788, 0.4516, 0.154], ["H", "2i", 0.3086, 0.1898, 0.0623], ["H", "2i", 0.3978, -0.0096, 0.2242], ["H", "2i", 0.4255, 0.9815, 0.9165], ["H", "2i", 0.4383, 0.9284, 0.7712], ["H", "2i", 0.4689, 0.2704, 0.07], ["F", "2i", 0.0676, 0.006, 0.2835], ["F", "2i", 0.0892, 0.7431, 0.0913], ["F", "2i", 0.1225, 0.0502, 0.0235], ["F", "2i", 0.144, 0.7231, 0.3638], ["F", "2i", 0.2029, 0.2353, 0.6634], ["F", "2i", 0.2516, 0.3455, 0.8508], ["F", "2i", 0.3492, 0.5764, 0.9366], ["F", "2i", 0.3997, 0.6121, 0.6804], ["F", "2i", 0.4147, 0.6411, 0.165], ["F", "2i", 0.4732, 0.1519, 0.4647]], "relaxed_in": "r²SCAN+rVV10", "starting_structure": "a measured one from the Crystallography Open Database"}, "ground_state": {"method": "r²SCAN+rVV10", "program": "dft", "energy_above_hull_meV_per_atom": 416, "band_gap_eV": 2.65, "magnetic_order": "none"}, "notes_on_the_results": {"notes": ["Spin–orbit coupling doesn't change the gap in r²SCAN on this structure, and so is taken not to change HSE06's.", "The remaining notes are on the crystal's structure and ground state.", "Its volume ends 6% smaller than in the measured structure from which it began. The calculation leaves out thermal and zero-point expansion."]}, "run_times": {"this_property": ["HSE06 single point with band energies (78 atoms, 12 k-points, bands at 6 k-points): 43 s on 32 vCPUs (AMD EPYC).", "r²SCAN single point, 2 runs (78 atoms): 12 s (12 k-points) and 31 s (60 k-points) on 16 vCPUs (AMD EPYC).", "r²SCAN single point with band energies, 2 runs (78 atoms, 12 k-points): 22 s (bands at 22 k-points) and 45 s (bands at 67 k-points) on 16 vCPUs (AMD EPYC).", "r²SCAN+SOC single point with band energies (78 atoms, 12 k-points, with a search for the band edges over many further k-points): 52 s on 16 vCPUs (AMD EPYC).", "Together these used 66 vCPU-minutes.", "Of these, the runs added for a study of the band edges with spin–orbit coupling (methods run: r²SCAN, r²SCAN+SOC) used 43 vCPU-minutes.", "A calculation may also rest on runs that weren't added for it."]}}